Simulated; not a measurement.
{"material": "amorphous SiO₂/largely crystalline HfO₂ with an oxide layer of 50% Mg and 50% Sm", "family": "dipole layers between amorphous silica and largely crystalline hafnia", "design": {"dopant": "Mg", "codopant": "Sm", "share": 50}, "added_cations_1e14_per_cm2": {"Mg": 3.63, "Sm": 3.63}, "method": "Learned potentials made this structure. NEP89 quenched the two films, and PET-MAD relaxed them, and then, with every mass set to 25 u, melted the middle of the stack at 5000 K, held it at 3200 K for 4.5 ps, cooled it to 1400 K in 9 ps and then to 100 K, and relaxed it. r²SCAN in our DFT code at 500 eV (PAW, Γ point, dipole correction) then relaxed it for up to 12 steps, towards 0.12 eV/Å. Atoms tagged 0 stayed where the potentials put them, and those tagged 2 moved as one body. The undoped stacks' and crystalline oxides' values were calculated beforehand in our DFT code, with the same PAW files. A threshold shift is the vacuum step of a blank, which is the same stack with a layer of HfO₂, less this stack's. The learned potential is poor for open 4f shells, so it melted Y in place of Sm, and only the DFT relaxation tells the two apart. There Sm is trivalent, with its 4f electrons held in the core, so their levels are left out of the gap.", "check_against_measurements": "This method missed its check: for six elements, differences between mean shifts were 0.32 V off, where 0.25 was allowed and predicting no change gives 0.44. That supports a large change's direction, and not its size. The other quantities are unchecked. No measured shift was compared for Sm.", "limits": "There is no silicon channel, gate metal or fixed charge, and the layer was put at the interface by hand. The potentials have no explicit long-range electrostatics. PET-MAD's energies favour large dipoles more than r²SCAN's do, so it probably exaggerates differences between layers. The slab's free faces can set its gap. The melt's height is fixed by an assumed volume for each oxide, which the added thickness mostly repeats.", "note": "This is one small glass. Its step scatters from glass to glass by 0.6 to 1.2 V, depending on the layer, so only the mean of many is a prediction. A state's shares are as our DFT code divides it among the atoms, and another division would give other shares.", "caution": "Some of these results are doubtful; see the notes after them.", "zero_of_the_shifts": "The blank only adds HfO₂ to HfO₂, which should shift nothing, yet its vacuum step lies 0.26 ± 0.05 V from that of the stack with no layer, for an unknown cause. So the zero of these shifts is unsure by about that much, and those from the blank were mostly more negative than the measured ones.", "threshold_shift_of_all_cells_V": {"mean": -0.436, "standard_error": 0.072, "cells": 128, "mean_from_the_stack_with_no_layer": -0.172}, "r2SCAN": {"vacuum_step_hafnia_less_silica_eV": -1.257, "slab_gap_eV": 4.294, "highest_filled_state_shares": {"O": 0.94, "Si": 0.0, "Hf": 0.04, "Sm": 0.01, "Mg": 0.01}, "lowest_empty_state_shares": {"O": 0.4, "Si": 0.0, "Hf": 0.6, "Sm": 0.0, "Mg": 0.0}, "threshold_shift_V": -0.42, "largest_force_left_eV_per_angstrom": 0.104, "dopants": {"Mg": {"effective_coordination_number": 4.0, "oxygen_bond_angstrom": 2.023, "share_of_its_oxygens_on_Si": 0.58, "share_of_its_oxygens_on_Hf": 0.42}, "Sm": {"effective_coordination_number": 5.55, "oxygen_bond_angstrom": 2.357, "share_of_its_oxygens_on_Si": 0.45, "share_of_its_oxygens_on_Hf": 0.75}}, "Si_O_Si_bridges": 41, "oxygens_on_one_Si": 14, "O_O_bonds": 0}, "structure_from_the_learned_potentials": {"cell_angstrom": [10.5, 10.5, 29.0], "elements": "O O O O Si O O Si Si Si O O Si O O O O Si Si O O O O O Si Si O Si O O O O O Si Si Si O Si Si Si Si O O O O O O Si O O O O O O O O O O Si Si Si O O Si O O Si O O O Si O O O Hf O O Hf O O O Hf O O Hf O Hf Hf O O O O Hf Hf Hf O O O Hf Hf O O O O O O O Hf Hf Hf Hf O O Hf Hf O O O O Hf O O Hf Hf O Hf O Hf O O O Hf O O O O O O Hf O O O O O O O Sm O Mg O O O Sm Sm Mg O Mg O Sm O Mg O", "tags": "010010111110011101101110100110101000000001110010011010100001000001101110212112121222212221121112211222222211111112221111121121121212121222221211111111111111111111", "positions_angstrom": [[6.782, 2.084, 7.572], [8.02, 8.524, 10.887], [2.41, 1.189, 8.369], [6.141, 0.869, 5.332], [1.708, 5.618, 15.084], [6.708, 7.78, 6.6], [5.82, 7.608, 11.953], [0.05, 0.415, 11.587], [10.393, 5.053, 9.915], [6.917, 8.837, 12.088], [10.209, 1.745, 12.505], [4.824, 8.987, 5.453], [7.979, 6.825, 7.018], [5.071, 2.196, 12.069], [4.611, 6.154, 10.022], [1.247, 4.892, 10.698], [10.348, 5.186, 8.254], [2.522, 0.333, 9.773], [8.384, 7.242, 9.922], [9.706, 1.882, 7.974], [1.473, 0.8, 10.9], [7.755, 9.152, 13.442], [9.718, 6.497, 10.453], [5.014, 4.557, 7.769], [5.302, 0.888, 11.138], [10.426, 5.354, 6.638], [1.465, 5.712, 6.186], [9.399, 3.098, 11.998], [2.194, 9.307, 9.361], [2.702, 5.34, 8.464], [9.438, 3.763, 10.507], [10.083, 3.88, 6.082], [7.896, 2.801, 12.612], [9.359, 0.531, 8.809], [7.016, 2.098, 5.959], [4.957, 0.007, 6.06], [5.346, 5.989, 5.51], [6.513, 0.741, 8.429], [1.21, 9.049, 8.092], [5.143, 7.518, 6.12], [9.977, 2.309, 6.428], [7.152, 6.212, 10.091], [10.431, 9.587, 12.445], [9.959, 4.165, 13.097], [9.336, 6.486, 6.143], [7.905, 10.429, 8.447], [3.942, 0.346, 10.506], [2.366, 6.455, 7.337], [0.948, 1.643, 6.093], [6.065, 10.234, 11.973], [6.231, 1.284, 9.901], [7.331, 5.355, 7.208], [0.909, 5.546, 16.482], [8.602, 1.874, 5.619], [4.173, 3.634, 10.097], [1.222, 7.476, 7.882], [6.362, 3.542, 5.559], [3.753, 7.246, 6.983], [2.174, 0.802, 6.773], [5.864, 6.257, 11.039], [5.979, 4.816, 6.489], [10.334, 9.829, 8.368], [5.356, 10.391, 7.658], [4.13, 4.898, 9.085], [1.809, 9.721, 6.745], [3.679, 9.44, 17.669], [4.577, 3.699, 11.672], [3.577, 0.885, 5.952], [9.438, 0.68, 10.405], [5.839, 4.819, 11.89], [7.646, 8.362, 16.334], [8.545, 7.534, 8.338], [7.609, 5.657, 21.841], [0.187, 4.852, 18.878], [2.357, 6.776, 22.138], [7.768, 4.561, 18.282], [5.844, 4.063, 14.564], [9.359, 1.524, 22.139], [0.576, 7.373, 18.09], [7.607, 8.183, 21.649], [6.362, 1.594, 15.57], [4.107, 4.192, 23.238], [4.099, 2.936, 21.655], [5.857, 8.148, 23.601], [2.357, 1.527, 22.139], [3.292, 5.974, 15.32], [5.859, 6.774, 22.133], [4.106, 9.441, 23.236], [2.36, 5.342, 23.668], [7.613, 1.895, 17.826], [9.048, 9.85, 19.301], [0.604, 8.182, 21.652], [7.578, 8.539, 19.646], [2.316, 0.378, 18.334], [4.252, 2.877, 19.423], [5.86, 5.34, 23.662], [0.605, 2.933, 21.657], [5.847, 9.475, 19.163], [6.699, 3.516, 16.38], [5.858, 1.525, 22.138], [9.358, 2.897, 23.61], [2.355, 8.149, 23.607], [5.857, 0.089, 23.664], [2.358, 0.091, 23.666], [4.107, 0.41, 21.846], [7.607, 2.932, 21.654], [5.152, 3.732, 17.708], [7.558, 4.579, 13.603], [7.458, 2.954, 19.566], [0.757, 3.093, 19.533], [4.038, 8.332, 19.398], [7.706, 7.598, 17.837], [6.053, 8.556, 16.015], [0.607, 9.438, 23.237], [7.608, 9.437, 23.235], [9.358, 0.087, 23.666], [2.636, 4.152, 19.163], [2.28, 9.505, 19.797], [5.882, 7.064, 19.975], [9.48, 0.827, 17.581], [9.274, 7.26, 20.02], [7.608, 0.408, 21.848], [1.973, 5.893, 18.374], [5.9, 5.596, 18.504], [9.357, 8.146, 23.604], [0.319, 8.658, 19.521], [8.457, 4.169, 15.425], [7.609, 4.191, 23.234], [5.896, 1.693, 19.996], [9.356, 5.34, 23.664], [5.797, 4.248, 20.005], [0.608, 4.189, 23.241], [2.382, 1.722, 19.994], [5.856, 2.9, 23.606], [0.741, 1.973, 17.886], [0.608, 0.406, 21.846], [0.61, 5.655, 21.848], [2.356, 2.9, 23.611], [9.36, 6.774, 22.135], [4.099, 8.185, 21.652], [9.385, 2.149, 19.87], [4.107, 5.659, 21.847], [3.966, 1.501, 17.906], [2.391, 6.963, 20.01], [4.051, 6.677, 18.036], [6.232, 5.701, 16.528], [9.356, 6.019, 17.436], [3.415, 4.199, 12.627], [3.886, 4.23, 14.508], [9.579, 1.528, 15.651], [1.744, 4.024, 14.614], [0.549, 9.987, 17.827], [7.944, 0.748, 14.41], [5.639, 0.162, 17.28], [1.447, 4.739, 12.576], [8.803, 7.513, 15.57], [4.79, 6.997, 16.106], [8.045, 6.313, 12.979], [9.623, 7.69, 13.4], [8.111, 9.953, 16.501], [10.327, 3.257, 14.912], [0.996, 6.435, 13.88]]}, "structure_after_r2SCAN": {"cell_angstrom": [10.5, 10.5, 29.0], "elements": "O O O O Si O O Si Si Si O O Si O O O O Si Si O O O O O Si Si O Si O O O O O Si Si Si O Si Si Si Si O O O O O O Si O O O O O O O O O O Si Si Si O O Si O O Si O O O Si O O O Hf O O Hf O O O Hf O O Hf O Hf Hf O O O O Hf Hf Hf O O O Hf Hf O O O O O O O Hf Hf Hf Hf O O Hf Hf O O O O Hf O O Hf Hf O Hf O Hf O O O Hf O O O O O O Hf O O O O O O O Sm O Mg O O O Sm Sm Mg O Mg O Sm O Mg O", "tags": "010010111110011101101110100110101000000001110010011010100001000001101110212112121222212221121112211222222211111112221111121121121212121222221211111111111111111111", "positions_angstrom": [[6.782, 2.084, 7.572], [8.02, 8.567, 10.856], [2.41, 1.189, 8.369], [6.141, 0.869, 5.332], [1.769, 5.841, 14.994], [6.708, 7.78, 6.6], [5.784, 7.67, 11.877], [0.057, 0.558, 11.556], [10.4, 5.099, 9.905], [6.897, 8.883, 12.045], [10.232, 1.896, 12.45], [4.824, 8.987, 5.453], [7.979, 6.825, 7.018], [5.086, 2.233, 12.068], [4.615, 6.182, 9.977], [1.252, 4.91, 10.682], [10.348, 5.186, 8.254], [2.513, 0.35, 9.768], [8.388, 7.266, 9.921], [9.706, 1.882, 7.974], [1.467, 0.903, 10.848], [7.727, 9.253, 13.374], [9.742, 6.553, 10.445], [5.014, 4.557, 7.769], [5.28, 0.931, 11.12], [10.426, 5.354, 6.638], [1.465, 5.712, 6.186], [9.404, 3.231, 11.984], [2.179, 9.319, 9.372], [2.702, 5.34, 8.464], [9.41, 3.851, 10.484], [10.083, 3.88, 6.082], [7.902, 2.93, 12.596], [9.359, 0.531, 8.809], [7.016, 2.098, 5.959], [4.957, 0.007, 6.06], [5.346, 5.989, 5.51], [6.513, 0.741, 8.429], [1.21, 9.049, 8.092], [5.143, 7.518, 6.12], [9.977, 2.309, 6.428], [7.164, 6.23, 10.078], [10.463, 9.761, 12.447], [9.946, 4.318, 13.074], [9.336, 6.486, 6.143], [7.905, 10.429, 8.447], [3.918, 0.37, 10.521], [2.366, 6.455, 7.337], [0.948, 1.643, 6.093], [6.039, 10.276, 11.937], [6.204, 1.316, 9.88], [7.331, 5.355, 7.208], [0.964, 5.962, 16.376], [8.602, 1.874, 5.619], [4.161, 3.647, 10.106], [1.222, 7.476, 7.882], [6.362, 3.542, 5.559], [3.753, 7.246, 6.983], [2.174, 0.802, 6.773], [5.859, 6.297, 10.999], [5.979, 4.816, 6.489], [10.334, 9.829, 8.368], [5.356, 10.391, 7.658], [4.13, 4.898, 9.085], [1.809, 9.721, 6.745], [3.543, 9.828, 17.586], [4.582, 3.734, 11.676], [3.577, 0.885, 5.952], [9.415, 0.73, 10.397], [5.831, 4.864, 11.852], [7.54, 8.698, 16.228], [8.545, 7.534, 8.338], [7.487, 6.119, 21.743], [0.11, 5.25, 18.782], [2.235, 7.238, 22.039], [7.659, 4.911, 18.232], [5.855, 4.357, 14.508], [9.237, 1.987, 22.04], [0.474, 7.763, 17.996], [7.485, 8.646, 21.55], [6.319, 1.961, 15.447], [3.985, 4.655, 23.139], [3.977, 3.398, 21.556], [5.736, 8.611, 23.502], [2.235, 1.99, 22.041], [3.354, 6.18, 15.154], [5.738, 7.237, 22.034], [3.985, 9.904, 23.137], [2.238, 5.804, 23.569], [7.54, 2.274, 17.725], [8.927, 10.245, 19.169], [0.482, 8.645, 21.553], [7.463, 8.934, 19.54], [2.193, 0.774, 18.239], [4.128, 3.282, 19.295], [5.739, 5.803, 23.563], [0.484, 3.396, 21.558], [5.729, 9.87, 19.097], [6.68, 3.856, 16.342], [5.737, 1.987, 22.039], [9.236, 3.36, 23.511], [2.233, 8.612, 23.509], [5.736, 0.551, 23.566], [2.237, 0.553, 23.567], [3.985, 0.872, 21.747], [7.485, 3.395, 21.555], [5.079, 4.092, 17.578], [7.564, 4.753, 13.547], [7.342, 3.329, 19.485], [0.641, 3.489, 19.432], [3.926, 8.741, 19.292], [7.562, 7.968, 17.741], [5.96, 8.882, 15.857], [0.486, 9.9, 23.138], [7.486, 9.9, 23.136], [9.237, 0.55, 23.567], [2.532, 4.548, 19.048], [2.166, 9.928, 19.714], [5.771, 7.464, 19.877], [9.372, 1.163, 17.469], [9.158, 7.684, 19.933], [7.487, 0.87, 21.749], [1.881, 6.297, 18.286], [5.796, 5.992, 18.406], [9.235, 8.608, 23.505], [0.211, 9.047, 19.409], [8.48, 4.505, 15.409], [7.488, 4.653, 23.136], [5.765, 2.096, 19.886], [9.235, 5.802, 23.565], [5.66, 4.652, 19.887], [0.487, 4.652, 23.142], [2.259, 2.138, 19.889], [5.735, 3.363, 23.507], [0.579, 2.377, 17.776], [0.487, 0.869, 21.748], [0.488, 6.117, 21.749], [2.235, 3.362, 23.512], [9.238, 7.236, 22.036], [3.977, 8.647, 21.553], [9.267, 2.561, 19.82], [3.985, 6.121, 21.748], [3.798, 1.926, 17.767], [2.29, 7.392, 19.907], [3.966, 7.064, 17.901], [6.229, 6.044, 16.438], [9.231, 6.328, 17.262], [3.419, 4.221, 12.636], [3.902, 4.371, 14.515], [9.516, 1.792, 15.535], [1.742, 4.216, 14.648], [0.452, 10.364, 17.717], [7.87, 0.98, 14.221], [5.533, 0.547, 17.145], [1.478, 4.841, 12.553], [8.717, 7.852, 15.486], [4.77, 7.279, 15.945], [7.983, 6.461, 12.876], [9.66, 7.839, 13.317], [8.004, 10.277, 16.415], [10.325, 3.504, 14.938], [1.076, 6.56, 13.727]]}, "notes_on_the_results": {"known_limit": "Where our DFT code holds a lanthanide's 4f shell in the core, it uses pslibrary's PAW files with an added f projector. That projector was set by agreement with VASP, so a repeat in VASP isn't wholly independent. "}, "run_times": ["melt and quench of 2 cells with the learned potential PET-MAD, 64 runs (162 atoms): 2,073 to 5,385 s each on 4 vCPUs (AMD EPYC, Intel Xeon).", "r²SCAN relaxation in our DFT code, 128 runs (162 atoms): 126 to 837 s each on 16 vCPUs (AMD EPYC, Intel Xeon).", "HSE06 single point in our DFT code, 4 runs (162 atoms): 454 to 574 s each on 16 vCPUs (AMD EPYC)."]}